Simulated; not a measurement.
{"formula": "CrAm2O4", "space_group": "I4/mmm", "property": "magnetic ground state among collinear orders", "method": {"name": "r²SCAN+U (U = 1 eV on Cr)", "program": "dft", "known_error": "On oxides and halides with a U in our tests, it told rightly whether a magnet has a net moment or is an antiferromagnet in 158 of 184, missed measured ordered moments by 0.3 μB on average, and gave an order to 10 of 11 that really have none."}, "notes": ["The moments are spins alone, and a site's is that within a sphere whose radius is about 0.4 of its atom's shortest bond.", "The values with spin–orbit coupling rest on a further run, with no atom moved and the spins started along c. All the others leave it out.", "Nearly all the compounds of Am from which the hull is built are copies of like elements' compounds, so a missing competing phase is likelier than usual.", "A partly filled 5f shell has several states in r²SCAN, and a calculation can end in one that is up to 0.1 eV per atom above the lowest, with another gap and another ranking of the magnetic orders. In our tests against measurement, r²SCAN bound trivalent americium too weakly, by about 0.8 eV for each Am atom, and tetravalent by 0.4. So it can make americium divalent where it really isn't.", "The moments on americium are the spins alone, without the orbital moment. In trivalent americium, the usual kind, the orbital moment cancels the spin, so americium may really have no moment.", "The fillings of the 5f orbitals in these states weren't compared, so some of the difference between them may not be a coupling of the spins.", "r²SCAN puts the filled 5f levels of americium too high and the empty ones too low, which can close a gap."], "caution": "Some of these results are doubtful; see the notes after them.", "values": {"magnetic_order": "antiferromagnetic", "kind_of_order_is_decided_in_this_method": false, "net_moment_μB_per_formula_unit": 0.0, "site_moments_μB": {"Cr": [2.3, -2.3], "Am": [5.7, -5.7]}, "with_spin_orbit": {"sizes_of_spin_moments_μB": {"Cr": 2.29, "Am": 5.51}}, "without_it_on_the_same_k_points": {"sizes_of_spin_moments_μB": {"Cr": 2.3, "Am": 5.7}}, "list_of_orders": [{"order": "Am opposed to Cr (spins opposed in all of the Am–Cr pairs at 3.24 Å, none of the Am–Am pairs at 3.51 Å, none of the Cr–Cr pairs at 3.86 Å, all of the Am–Cr pairs at 4.38 Å and none of the Am–Am pairs at 5.22 Å)", "energy_meV_per_magnetic_atom": -60}, {"order": "the ground state's order (spins opposed in half of the Am–Cr pairs at 3.24 Å, none of the Am–Am pairs at 3.51 Å, all of the Cr–Cr pairs at 3.86 Å, all of the Am–Cr pairs at 4.38 Å and all of the Am–Am pairs at 5.22 Å)", "energy_meV_per_magnetic_atom": -53}, {"order": "spins opposed in half of the Am–Cr pairs at 3.24 Å, all of the Am–Am pairs at 3.51 Å, all of the Cr–Cr pairs at 3.86 Å, half of the Am–Cr pairs at 4.38 Å and none of the Am–Am pairs at 5.22 Å", "energy_meV_per_magnetic_atom": -51}, {"order": "parallel spins", "energy_meV_per_magnetic_atom": 0}]}, "structure": {"cell": {"a": 3.868, "c": 12.095}, "sites": [["Cr", "2a", 0, 0, 0], ["Am", "4e", 0, 0, 0.3596], ["O", "4c", 0, 0.5, 0], ["O", "4e", 0, 0, 0.1676]], "relaxed_in": "r²SCAN+U (U = 1 eV on Cr)", "starting_structure": "a guess, made by putting other elements into another crystal's structure, with its cell estimated from like compounds, by learned potentials and a fit to DFT's volumes"}, "ground_state": {"method": "r²SCAN+U", "program": "dft", "energy_above_hull_meV_per_atom": 27}, "notes_on_the_results": {"notes": ["By their coarse meshes of k-points, the list's energies can be several meV off.", "The lowest calculated mixture of competing phases rests on the fitted energy of Cr, with which that metal's compounds are usually off by 0.1 eV for each of its atoms, and seldom by over 0.3. Alloys and other metal-rich compounds of Cr are left out in r²SCAN+U, and one of them might lower the mixture.", "The magnetic order is undecided, since the lowest states are too close to rank with confidence. One of them has a net moment of 10.0 μB per formula unit, and the values are for another. Spins are opposed in half of the Am–Cr pairs at 3.22 Å and in none of the Am–Am pairs at 3.40 Å. The pairs that O bridges at over 140° are Cr–O–Cr at 3.87 Å (180°), all opposed; Am–O–Cr at 4.35 Å (180°), all opposed; and Am–O–Am at 5.15 Å (180°) and 5.47 Å (166°), half opposed.", "This is the lowest state found from ten collinear starts. The list's distances and energies, per Cr or Am atom, are from rougher runs with fewer k-points, on the structure relaxed from parallel spins. With the two compared states relaxed and with the full k-points, this state lies 66 meV per Cr or Am atom below parallel spins. The order that is lowest in the list ends 2.1 meV per Cr or Am atom above this one. The list leaves out further states, from −41 up.", "In its magnetic order, a distortion strains the crystal by up to 0.5%, which is averaged out in the structure that is given.", "The electrons with a U may settle in several states, and this is the lowest that a search found in this cell.", "The crystal comes out as a metal with its U, which suits insulators: a U favours moments, and an order of charges or orbitals that would open a gap can be missed.", "Spin–orbit coupling takes the ground state's density of states at the Fermi level from 0.14 to 1.63 per eV per atom. So large a change may come from a sharp peak, and is then unreliable."]}}